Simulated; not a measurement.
{"formula": "Ag2HfS3", "space_group": "Cmce", "property": "lattice thermal conductivity", "of": {"temperature_K": 300}, "method": {"name": "the phonons' Boltzmann equation with three-phonon, four-phonon and isotope scattering, and wave-like tunnelling between branches, on forces from r²SCAN", "program": "The DFT code, phono3py 4.13 and FourPhonon 1.3, with our own scripts for the force constants", "known_error": "In our tests near 300 K, some in PBEsol, crystals that were too anharmonic for this method or had imaginary modes came out at 0.3 to 4 times the measured value."}, "notes": ["An element's sites are numbered in the order in which the structure lists them.", "Wavevectors q are in the reciprocal axes of the conventional cell.", "The values leave out spin–orbit coupling.", "The remaining notes are on the crystal's structure and ground state.", "r²SCAN puts Cu's and Ag's filled d levels too high, so such a compound's gap is typically 0.6 to 1.1 eV too narrow, and can close."], "caution": "Some of these results are doubtful; see the notes after them.", "structure": {"cell": {"a": 11.469, "b": 6.66, "c": 12.773}, "sites": [["Ag", "8e", 0.25, 0.1003, 0.25], ["Ag", "8f", 0, 0.0245, 0.1842], ["Hf", "8d", 0.337, 0, 0], ["S", "8f", 0, 0.1137, 0.623], ["S", "16g", 0.174, 0.1727, 0.8962]], "relaxed_in": "r²SCAN", "starting_structure": "a measured one from the Crystallography Open Database"}, "values": {"conductivity_W_per_m_K": null}, "ground_state": {"method": "r²SCAN", "program": "dft", "energy_above_hull_meV_per_atom": 7, "magnetic_order": "none"}, "notes_on_the_results": {"notes": ["The conductivity isn't settled, since at 300 K the calculated widths of its phonons are on average 10.2% of their frequencies, and we trust this perturbation theory only up to 8%. The fitted force constants give no imaginary phonon.", "The solution itself came to 0.51 W/(m K), as a mean over directions. That and the figures below may be far off, and count as no values. In our tests, crystals that were too anharmonic mostly came out at 0.4 to 0.9 times their measured conductivities, but CuI at 4 times. The force constants were fitted to the forces in 58 randomly displaced supercells, with Born charges found by perturbation theory with r²SCAN.", "By direction, the solution came to 0.53 W/(m K) along a, 0.57 along b and 0.43 along c.", "The heat capacity is 1.91 MJ/(m³ K). In displacements as large as classical thermal motion's, the cubic forces are 24% of the harmonic ones. The strongest bonds set that figure, which says little of a loosely held atom. Over all the modes, most of which carry little heat, the phonons' widths are on average 10.2% of their frequencies. Four-phonon collisions make 37% of the scattering of those that carry the heat.", "Half of the heat is carried by phonons below 37 cm⁻¹, and nine tenths below 219, in a spectrum that reaches 346 and whose widest gap runs from 132 to 158. Half is carried by free paths of over 1.7 nm, in modes that hold 1.5% of the heat capacity. Half is carried by phonons that are faster than 1.4 km/s, and half by those that live longer than 1.5 ps. These medians follow whichever modes still carry the heat, so more scattering can raise them.", "By frequency, in steps of 50 cm⁻¹ from zero, the shares of the heat are 62, 18, 3, 6, 5 and 5%, with 2% above 300. By branch, counted from the lowest at each wavevector, the first 6 carry 9, 16, 6, 12, 3 and 3%, and the other 66 together 51%.", "These are the 8 modes with the largest shares of the heat on this mesh of 210 wavevectors, each with its number of equivalent wavevectors, its frequency, speed and lifetime, and their joint share: branch 4 at q = (1/5, 0, 0), ×2, 24 cm⁻¹, 3.9 km/s, 7.8 ps, 5.5%; branch 4 at q = (0, 1/7, 0), ×2, 31 cm⁻¹, 3.9 km/s, 4.1 ps, 4.1%; branch 7 at q = (0, 0, 1/3), ×2, 34 cm⁻¹, 3.6 km/s, 3.6 ps, 3.9%; branch 2 at q = (0, 1/7, 0), ×2, 15 cm⁻¹, 1.9 km/s, 17 ps, 3.9%; branch 2 at q = (1/5, 0, 0), ×2, 12 cm⁻¹, 2.0 km/s, 14 ps, 2.5%; branch 2 at q = (1/5, 1/7, 0), ×4, 19 cm⁻¹, 1.9 km/s, 6.9 ps, 2.5%; branch 7 at q = (1/5, 0, 1/3), ×4, 38 cm⁻¹, 2.9 km/s, 2.1 ps, 2.3%; branch 2 at q = (0, 1/7, 1/3), ×4, 20 cm⁻¹, 1.6 km/s, 6.2 ps, 2.0%. The modes nearest Γ also stand for the longer waves that the mesh misses, so their shares, and those of the lowest frequencies, depend on the mesh. The four-phonon rates are sampled at random, so the lifetime and share of a mode that is scattered mostly that way can be far off.", "It would be 38% higher without four-phonon scattering, the same with one isotope of each element, and the same by relaxation times. Tunnelling between modes gives 55% of it, or 0.28 W/(m K), which is left out of the shares of the heat above. Our own correction for the longest sound waves, which phono3py's mesh samples poorly, gives 6% of the conductivity. In grains of 100 nm, whose walls scatter every phonon, it is 0.50 W/(m K), or 98% as much. That includes 0.28 W/(m K) of tunnelling, which was calculated again with the walls' scattering added to the modes' widths. Of the heat in those grains, tunnelling aside, half is carried below 38 cm⁻¹ and nine tenths below 224, and the lowest three branches carry 30%. With tunnelling, the conductivity within such a grain is 0.51 W/(m K) along a, 0.55 along b and 0.42 along c. Tunnelling isn't calculated again for the mean values without four-phonon scattering and with one isotope of each element, but is held at 0.28 W/(m K).", "By the fitted force constants, the lowest optical mode at Γ is 12 cm⁻¹, with 80% of its kinetic energy on Ag (74% on Ag1) and 15% on S (15% on S2); and the lowest mode of the waves that double the cell, at q = (0, 0, 1/2), is 16 cm⁻¹, moving the atoms mostly along b, with 41% of its kinetic energy on Ag (24% on Ag2 and 18% on Ag1), 39% on Hf and 19% on S (13% on S2). Under 40 cm⁻¹ the fit can be off by tens of cm⁻¹, and can hide a weak instability. A mode can be low because its atoms are heavy, so these shares needn't show which atom is held most loosely.", "At 300 K its phonons are strongly damped. Heat then also shifts their frequencies, which is left out, and can change the value by a third or more.", "In its harmonic spectrum, by frozen waves, a mode at Γ or on the zone's boundary is too soft, beside the calculation's noise, to be sure of its frequency or that it's real."]}, "run_times": {"this_property": ["Drawing of randomly displaced supercells: 2 s on 4 vCPUs (AMD EPYC).", "r²SCAN single point, 62 runs: from 18 s (72 atoms, 6 k-points) to 73 s (120 atoms, 2×2×2 k-mesh) on 16 vCPUs, summing to 39 min.", "r²SCAN DFPT permittivity and Born charges with their ground state (24 atoms, 32 k-points, further k-points of its own for the field's response): 69 s on 16 vCPUs (AMD EPYC).", "phono3py and FourPhonon, phonon Boltzmann transport with three-phonon scattering and randomly sampled four-phonon processes, after a fit of force constants to given forces (24 atoms, 210 three-phonon q-points): 5.4 min on 16 vCPUs (Intel Xeon).", "Together these used 12 vCPU-hours."]}}